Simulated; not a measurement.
{"formula": "SnMo5O8", "space_group": "P2_1/c", "property": "Bader charges", "method": {"name": "r²SCAN+U (U = 2.7 eV on Mo), with Bader's analysis of the density", "program": "our DFT code", "known_error": "In our tests on over 100 crystals, our DFT code's and VASP's mean charges of an element differed by 0.01 e in the median, and by about 0.3 e at most, in perchlorates, where our DFT code's match a calculation with all the electrons."}, "notes": ["Sites are numbered by element in the order of the structure's list, and are given only where an element's atoms differ by 0.05 e or more.", "A Bader charge is not an oxidation state: in a salt it's usually smaller, and in an alloy it also counts how the atoms share the space.", "Our own script averages the atoms' charges, and gives any maximum of the density on a bond between two like atoms of a non-metal or metalloid to those atoms.", "The values leave out spin–orbit coupling.", "The remaining notes are on the crystal's structure and ground state.", "In r²SCAN+U, our DFT code puts Mo₂O₃, of which our lists have no measured sample, 0.2 eV per Mo below a mixture of Mo and MoO₂, with the metal at its fitted energy. VASP, whose U acts on other orbitals, puts it 0.1 eV above. So the energy of a reaction in which trivalent Mo changes its valence is unsure by a few tenths of an eV per Mo, which can bear on the energy above the hull.", "The gap in r²SCAN+U may be too narrow, but a U on Mo or W can also open a gap in a crystal that is really a metal.", "r²SCAN+U can choose the wrong magnetic order, or give one to a crystal that really has none."], "caution": "The crystal's structure or ground state is in some doubt; see the notes after the results.", "values": {"mean_charges_e": {"Sn": 1.5, "Mo": 1.66, "O": -1.23}, "charges_of_unlike_sites_e": {"Mo1": 1.56, "Mo2": 1.78, "Mo3": 1.74, "Mo4": 1.74, "Mo5": 1.48, "O1": -1.3, "O2": -1.21, "O3": -1.26, "O4": -1.27, "O5": -1.2, "O6": -1.19, "O7": -1.19, "O8": -1.19}, "mean_basin_volumes_Å3": {"Sn": 22.2, "Mo": 12.6, "O": 12.3}}, "structure": {"cell": {"a": 8.017, "b": 9.545, "c": 10.185, "beta": 109.49}, "sites": [["Sn", "4e", 0.1997, 0.0449, 0.4748], ["Mo", "4e", 0.1213, 0.6266, 0.4791], ["Mo", "4e", 0.0973, 0.1226, 0.8074], ["Mo", "4e", 0.2984, 0.6403, 0.2816], ["Mo", "4e", 0.3056, 0.1212, 0.122], ["Mo", "4e", 0.511, 0.6265, 0.588], ["O", "4e", 0.096, 0.5086, 0.1419], ["O", "4e", 0.1016, 0.7355, 0.818], ["O", "4e", 0.0913, 0.2365, 0.983], ["O", "4e", 0.0937, 0.0011, 0.1444], ["O", "4e", 0.2965, 0.2447, 0.7774], ["O", "4e", 0.3128, 0.754, 0.1175], ["O", "4e", 0.4889, -0.0068, 0.7517], ["O", "4e", 0.4923, 0.2532, 0.5807]], "relaxed_in": "r²SCAN+U (U = 2.7 eV on Mo)", "starting_structure": "a calculated one from the Open Quantum Materials Database"}, "ground_state": {"method": "r²SCAN+U", "program": "our DFT code", "energy_above_hull_meV_per_atom": 259, "magnetic_order": "antiferromagnetic", "kind_of_order_is_decided_in_this_method": false}, "notes_on_the_results": {"notes": ["The remaining notes are on the crystal's structure and ground state.", "Started from a learned potential's guess instead, DFT relaxes the crystal into another form, with space group P2_1/c and 13.43 Å³ per atom, which is 26 meV per atom lower, and which the energy above the hull doesn't count.", "The magnetic order is undecided, since a last start reached a state below the one that is given, and no other orders were tried there.", "Relaxed from the opposed order's symmetrised structure and larger moments, the crystal reaches a state with opposed spins that lies 26 meV per Mo below the state that is given, with a gap of about 0.9 eV. That shifts atoms by up to 0.27 Å, and the gain includes any tilts or other moves that come with it. So it would distort, and the values are the undistorted crystal's.", "A U works against bonds between atoms of Mo or W, and favours moments in their place. In this crystal, atoms of Mo or W have moments, and their polyhedra share edges or faces. Not all such neighbours really bond. But if these do, their moments, their couplings and the gap may be false, and a form with shorter bonds may be more stable. An oxide may also seem much more stable than it is: of 36 with such moments, the U lowered the energy above the hull in 28, and by over 100 meV per atom in 11."]}, "run_times": {"this_property": ["Our DFT code, r²SCAN+U single point with Bader charges (56 atoms, 48 k-points, spin-polarised): 8.0 min on 16 vCPUs (Intel Xeon)."]}}